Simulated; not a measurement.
{"formula": "Ca2AgPuO6", "space_group": "C2/m", "property": "relaxed structure and formation energy", "method": {"name": "r²SCAN", "program": "dft", "known_error": "On compounds of Pa to Cm in our tests, with or without rVV10, it missed over 50 measured formation enthalpies by 0.07 to 0.08 eV per atom and 147 volumes by 2.2% on average."}, "notes": ["A learned potential took the relaxation's first steps, and DFT finished it. No distortion of lower symmetry was looked for, except any that an order of spins or orbitals brings, so the crystal may be unstable against one.", "The values with spin–orbit coupling rest on a further run, with no atom moved and the spins started along c. All the others leave it out. With Pa to Cm we haven't tested the coupling's effect on the formation energy against measurement, and it can differ much between functionals and between programs.", "The hull is built from a list of measured and predicted phases of these elements, in the same method. Most of those were relaxed by a learned potential and then loosely by DFT, which in a few left the potential's cell as it was.", "In our tests the cohesive energies of 22 transition metals missed by 0.4 eV per atom on average, and a compound carries its elements' errors in proportion.", "In our tests the cohesive energies of Th to Cm missed by up to 1 eV per atom.", "The density takes Pu's mass number as 244.", "A label such as O1 counts that element's sites, in the structure's order.", "The formation energy is relative to fcc Ag, fcc Ca, distorted δ-Pu (not its usual form, antiferromagnetic in r²SCAN, unlike the real metal) and O₂ molecules.", "Our list of phases has no other structure of this formula, so none was compared.", "A partly filled 5f shell has several states in r²SCAN, and a calculation can end in one that is up to 0.1 eV per atom above the lowest, with another gap and another ranking of the magnetic orders.", "The moments on plutonium are the spins alone, without the orbital moment, which opposes the spin and is usually as large or larger. The real moments on plutonium, and their order, may be quite different, or they may vanish.", "Plutonium has no stable isotope, so this crystal is radioactive.", "Its gap is called direct or indirect in the zone of the magnetic cell, which is twice as large as the crystal's primitive cell and folds its bands. r²SCAN puts the filled 5f levels of plutonium too high and the empty ones too low, so the real gap may be much wider than r²SCAN's, as it was by 1.5 to 2 eV in our tests of three dioxides.", "With spin–orbit coupling a gap in r²SCAN is usually too narrow, so it needn't be nearer the real one than the gap without.", "r²SCAN can choose the wrong magnetic order, or give one to a crystal that really has none."], "structure": {"cell": {"a": 10.479, "b": 5.748, "c": 5.684, "beta": 122.05}, "sites": [["Ag", "2a", 0, 0, 0], ["Ca", "4i", 0.25, 0, 0.7043], ["Pu", "2d", 0, 0.5, 0.5], ["O", "4i", 0.3051, 0, 0.1524], ["O", "8j", 0.0845, 0.2587, 0.3552]], "relaxed_in": "r²SCAN", "before_relaxation": {"source": "a calculated one from the Alexandria database", "space_group": "C2/m", "cell": {"a": 10.759, "b": 5.823, "c": 5.694, "beta": 121.45}, "sites": [["Ag", "2a", 0, 0, 0], ["Ca", "4i", 0.2504, 0, 0.6976], ["Pu", "2d", 0, 0.5, 0.5], ["O", "4i", 0.3135, 0, 0.1498], ["O", "8j", 0.0873, 0.2598, 0.3598]]}}, "values": {"formation_energy_eV_per_atom": -2.456, "energy_above_hull_meV_per_atom": 58, "cohesive_energy_eV_per_atom": 5.19, "band_gap_eV": 0.71, "gap_is_direct": false, "least_direct_gap_eV": 0.75, "density_g_per_cm3": 6.04, "volume_Å3_per_atom": 14.51, "magnetic_order": "antiferromagnetic", "kind_of_order_is_decided_in_this_method": true, "net_moment_μB_per_formula_unit": 0.0, "formation_energy_with_spin_orbit_eV_per_atom": -2.519, "band_gap_with_spin_orbit_eV": 0.52, "dimensions_of_bonding": 3, "is_polar": false, "nearest_neighbours_Å": {"Pu–O": 1.95, "Ag–O": 2.27, "Ca–O": 2.29}, "neighbours": {"Ag": "6 O (4 at 2.27 and 2 at 2.83 Å) [AgO₆ octahedron, uneven bonds, angles 82 to 98°]", "Ca": "5 O (1 at 2.29, 2 at 2.35 and 2 at 2.38 Å) [distorted CaO₅ square pyramid; 2 more O at 3.12 Å]", "Pu": "6 O (2 at 1.95 and 4 at 2.04 Å) [PuO₆ octahedron, angles 86 to 94°]", "O1": "1 Pu at 1.95 Å, 1 Ca at 2.29 Å and 1 Ag at 2.83 Å", "O2": "1 Pu at 2.04 Å, 1 Ag at 2.27 Å and 2 Ca at 2.35 and 2.38 Å"}, "shortest_distances_of_other_pairs_Å": {"Ca–Pu": 3.38, "Ag–Ca": 3.43, "Ca–Ca": 3.7}, "lowest_mixture_of_other_formulas": [{"formula": "Ca2Pu2O7", "space_group": "P-1", "share_of_atoms": 0.396, "formation_energy_eV_per_atom": -3.253, "structure_is_by_analogy": true}, {"formula": "CaAg2O4", "space_group": "I4_1/a", "share_of_atoms": 0.308, "formation_energy_eV_per_atom": -1.112, "structure_is_from": "the Materials Project"}, {"formula": "Ca3PuO6", "space_group": "R-3", "share_of_atoms": 0.28, "formation_energy_eV_per_atom": -3.146, "structure_is_by_analogy": true}, {"formula": "Ag3O", "space_group": "P-31m", "share_of_atoms": 0.016, "formation_energy_eV_per_atom": -0.128, "structure_is_from": "the Materials Project"}], "energy_above_that_mixture_meV_per_atom": 58}, "notes_on_the_results": {"notes": ["Through its 6 O, Ag shares edges with 2 Ca, and corners with 6 Ca and 6 Pu. Through its 5 O, Ca shares edges with 1 Ag, 2 Ca and 1 Pu, and corners with 3 Ag and 3 Pu. Through its 6 O, Pu shares edges with 2 Ca, and corners with 6 Ag and 6 Ca.", "Spin–orbit coupling changes the gap by at most a third, and on average narrows the direct gaps by under a third of the least one, so the bands are taken not to be inverted by it."]}, "run_times": {"relaxation_and_ground_state": ["The learned potential PET-OMat, first guess at the structure, which DFT may not use (10 atoms): 12 s on 4 vCPUs (AMD EPYC).", "r²SCAN single point, 8 runs: from 11 s (10 atoms, 72 k-points, light settings) to 45 s (10 atoms, 4×4×4 k-mesh, spin-polarised) on 4 vCPUs (Intel Xeon), summing to 4.4 min.", "r²SCAN single point, 14 runs (spin-polarised): from 8 s (20 atoms, 50 k-points, light settings) to 1.8 min (20 atoms, 160 k-points) on 16 vCPUs, summing to 8.3 min.", "r²SCAN relaxation (10 atoms, 128 k-points, spin-polarised, 9 steps): 34 s on 16 vCPUs (AMD EPYC).", "r²SCAN single point with band energies, 4 runs (20 atoms, spin-polarised): from 21 s (48 k-points, bands at 13 k-points) to 3.0 min (160 k-points, bands at 97 k-points) on 16 vCPUs, summing to 8.7 min.", "r²SCAN+SOC single point with band energies, 2 runs (20 atoms, 48 k-points): 6.4 min (bands at 13 k-points) and 8.2 min (with a search for the band edges over many further k-points) on 16 vCPUs.", "Together these used 8.9 vCPU-hours."]}}